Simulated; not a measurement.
{"formula": "K2NaVI6", "space_group": "R-3", "property": "electric field gradients and quadrupole couplings", "method": {"name": "r²SCAN+U+rVV10 (U = 1 eV on V)", "program": "dft", "known_error": "In our tests on 74 crystals, none a known magnet or with a U, 83 quadrupole couplings lay typically 10% from the measured ones, but small ones can be far off, and in four salts with nearly degenerate d orbitals Fe's Mössbauer splittings were mostly 1.6 to 3 times too large."}, "notes": ["The gradients are for atoms at rest. Vzz is the tensor's principal value of largest size. A coupling is the size of eQVzz/h, for the isotope's tabulated quadrupole moment Q (Stone, IAEA, INDC(NDS)-0833, 2021).", "Spin–orbit coupling is left out, which can move the gradients at and beside I. In our tests it moved some heavy elements' by next to nothing, and Bi's in Bi₂Se₃ by over half.", "The gradients are those of the magnetic state, whose order, uneven filling of the orbitals or slight distortion can give a site a gradient or an asymmetry that the structure's symmetry forbids. Where it makes a site's atoms differ, the largest is given. An NQR line leaves out the hyperfine field of that order, which would split it.", "The remaining notes are on the crystal's structure and ground state.", "In our tests on five chlorides and bromides, the gap in r²SCAN with a U was up to 1.5 eV too narrow.", "With spin–orbit coupling a gap in r²SCAN+U+rVV10 is usually too narrow, so it needn't be nearer the real one than the gap without.", "r²SCAN+U+rVV10 can choose the wrong magnetic order, or give one to a crystal that really has none."], "caution": "The crystal's structure or ground state is in some doubt; see the notes after the results.", "structure": {"cell": {"a": 8.306, "c": 19.033}, "sites": [["K", "6c", 0, 0, 0.2597], ["Na", "3a", 0, 0, 0], ["V", "3b", 0, 0, 0.5], ["I", "18f", 0.0283, 0.4301, 0.2492]], "relaxed_in": "r²SCAN+U+rVV10 (U = 1 eV on V)", "starting_structure": "a calculated one from the Alexandria database"}, "values": {"sites": {"K": {"Vzz_1e21_V_per_m2": 1.07, "asymmetry": 0.0, "isotope": "39K", "quadrupole_coupling_size_MHz": 1.56, "highest_NQR_line_MHz": 0.778}, "Na": {"Vzz_1e21_V_per_m2": 0.147, "asymmetry": 0.0, "isotope": "23Na", "quadrupole_coupling_size_MHz": 0.37, "highest_NQR_line_MHz": 0.185}, "V": {"Vzz_1e21_V_per_m2": 6.84, "asymmetry": 0.0, "isotope": "51V", "quadrupole_coupling_size_MHz": 8.6, "highest_NQR_line_MHz": 1.84}, "I": {"Vzz_1e21_V_per_m2": 31.2, "asymmetry": 0.18, "Vzz_axis": "towards a neighbouring V", "isotope": "127I", "quadrupole_coupling_size_MHz": 519, "highest_NQR_line_MHz": 155}}}, "ground_state": {"method": "r²SCAN+U+rVV10", "program": "dft", "energy_above_hull_meV_per_atom": 49, "magnetic_order": "ferromagnetic", "kind_of_order_is_decided_in_this_method": false}, "notes_on_the_results": {"notes": ["By Löwdin's projections, I's p orbital along the axis of Vzz holds 1.70 electrons, and the two across it 1.92 each on average. These counts move charge from anions to cations, so they compare only between sites with like neighbours, and to about 0.03 electron. In our tests such counts followed large changes of a gradient, but not always those of about 10%.", "The remaining notes are on the crystal's structure and ground state.", "The magnetic order is undecided, since the lowest states are too close to rank with confidence. The spins lie 8.0 Å or more apart and hardly couple, so they would be paramagnetic at all but the lowest temperatures.", "The gap depends on the order: in r²SCAN+U+rVV10 and on the same k-points, another state, with opposed spins and no net moment, has a gap that is 0.07 eV wider.", "The electrons with a U may settle in several states, and this is the lowest that a search found in this cell."]}, "run_times": {"this_property": ["r²SCAN+U+rVV10 single point with electric field gradients (10 atoms, 128 k-points, spin-polarised): 25 s on 16 vCPUs (Intel Xeon).", "r²SCAN+U+rVV10 single point (10 atoms, 128 k-points, spin-polarised): 40 s on 16 vCPUs (Intel Xeon).", "Together these used 17 vCPU-minutes."]}}